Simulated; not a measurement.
{"formula": "PuBi", "space_group": "Fm-3m", "property": "magnetic ground state among collinear orders", "method": {"name": "r²SCAN+rVV10", "program": "dft", "known_error": "On compounds of Ce, Yb and the actinides in our tests, it told rightly whether a magnet has a net moment or is an antiferromagnet in 29 of 41, and gave moments to 30 of 43 that have no magnetic order."}, "notes": ["The moments are spins alone, and a site's is that within a sphere whose radius is about 0.4 of its atom's shortest bond.", "The values with spin–orbit coupling rest on a further run, with no atom moved and the spins started along c. All the others leave it out.", "A partly filled 5f shell has several states in r²SCAN, and a calculation can end in one that is up to 0.1 eV per atom above the lowest, with another gap and another ranking of the magnetic orders. In our tests, r²SCAN's volumes for metals with moments on plutonium ran from 6% too small to 10% too large.", "The moments on plutonium are the spins alone, without the orbital moment, which opposes the spin and is usually as large or larger. The real moments on plutonium, and their order, may be quite different, and in many such metals they vanish. With five 5f electrons plutonium's real moment is about 1 μB at most, and with six it is zero, so a larger spin here doesn't mean a larger real moment.", "The fillings of the 5f orbitals in these states weren't compared, so some of the difference between them may not be a coupling of the spins.", "DFT can miss strong correlation in the 5f bands of plutonium, so the real states at the Fermi level may be quite different.", "r²SCAN+rVV10 can give a metal moments that are too large, or that the real one lacks, and can choose the wrong order."], "caution": "Some of these results are doubtful; see the notes after them.", "values": {"magnetic_order": "antiferromagnetic", "kind_of_order_is_decided_in_this_method": true, "net_moment_μB_per_formula_unit": 0.0, "site_moments_μB": {"Pu": [5.05, -5.05]}, "with_spin_orbit": {"sizes_of_spin_moments_μB": {"Pu": 4.88}}, "without_it_on_the_same_k_points": {"sizes_of_spin_moments_μB": {"Pu": 5.05}}, "list_of_orders": [{"order": "the ground state's order (spins opposed in 2/3 of the Pu–Pu pairs at 4.54 Å and 1/3 at 6.42 Å)", "energy_meV_per_magnetic_atom": -78}, {"order": "spins opposed in half of the Pu–Pu pairs at 4.54 Å and all at 6.42 Å", "energy_meV_per_magnetic_atom": -48}, {"order": "spins opposed in 2/3 of the Pu–Pu pairs at 4.54 Å and none at 6.42 Å", "energy_meV_per_magnetic_atom": -4.7}, {"order": "parallel spins", "energy_meV_per_magnetic_atom": 0}]}, "structure": {"cell": {"a": 6.451}, "sites": [["Pu", "4a", 0, 0, 0], ["Bi", "4b", 0.5, 0.5, 0.5]], "relaxed_in": "r²SCAN+rVV10", "starting_structure": "a calculated one from the Materials Project"}, "ground_state": {"method": "r²SCAN+rVV10", "program": "dft", "energy_above_hull_meV_per_atom": 0}, "notes_on_the_results": {"notes": ["By their coarse meshes of k-points, the list's energies can be several meV off.", "Spins are opposed in 2/3 of the Pu–Pu pairs at 4.56 Å and in 1/3 at 6.45 Å.", "This is the lowest state found from four collinear starts. The list's distances and energies, per Pu, are from rougher runs with fewer k-points, on the structure to which parallel spins first relaxed. With the two compared states relaxed and with the full k-points, this state lies 73 meV per Pu below parallel spins.", "Parallel spins gain 7.0 meV per Pu by a distortion that changes the crystal's symmetry, to which an opposed order led, and the comparison allows for that. Much of that gain may come from another filling of the f orbitals, and not from the atoms' moves.", "In its magnetic order, a distortion strains the crystal by up to 0.3%, which is averaged out in the structure that is given.", "Spin–orbit coupling takes the ground state's density of states at the Fermi level from 0.50 to 0.00 per eV per atom. So large a change may come from a sharp peak, and is then unreliable."]}}